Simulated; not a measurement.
{"formula": "Ti3ReRh2", "space_group": "P4/mmm", "property": "plasma frequency and Fermi velocity", "method": {"name": "r²SCAN", "program": "The DFT code and BoltzTraP2 26.3.1", "known_error": "In our tests on 28 metals, its plasma frequencies missed the measured ones by 13% in the median and were mostly too high, most of all in the magnets Fe and FeSn, at 1.7 and 2.6 times the measured."}, "notes": ["BoltzTraP2 interpolated the bands from 528 irreducible k-points. The sums over the Fermi surface are at 300 K, without spin–orbit coupling. The plasma frequency is Drude's, unscreened. All electrons are taken to have one mean free path λ, which isn't calculated. Correlations that make electrons heavier are left out."], "values": {"plasma_frequency_eV": 4.26, "rms_fermi_velocity_1e5_m_per_s": 4.2, "resistivity_times_mean_free_path_1e-16_ohm_m2": 11.9, "lowest_plasma_frequency_eV": 3.29, "highest_plasma_frequency_eV": 4.67, "resistivity_times_mean_free_path_along_best_axis_1e-16_ohm_m2": 9.88, "resistivity_times_mean_free_path_along_worst_axis_1e-16_ohm_m2": 19.7}, "structure": {"cell": {"a": 3.112, "c": 9.176}, "sites": [["Ti", "1a", 0, 0, 0], ["Ti", "2g", 0, 0, 0.3381], ["Re", "1d", 0.5, 0.5, 0.5], ["Rh", "2h", 0.5, 0.5, 0.1618]], "relaxed_in": "r²SCAN", "starting_structure": "a calculated one from the Alexandria database"}, "ground_state": {"method": "r²SCAN", "program": "dft", "energy_above_hull_meV_per_atom": 6, "magnetic_order": "none"}, "notes_on_the_results": {"notes": ["The plasma frequency is 4.67 eV in the ab plane and 3.29 along c, with a root mean square of 4.26. On their own k-mesh, these sums have 0.58 states per eV and atom at the Fermi level.", "The resistivity times λ is 9.88 × 10⁻¹⁶ Ω m² in the ab plane and 19.7 along c, with a harmonic mean of 11.9."]}, "run_times": {"this_property": ["r²SCAN single point with band energies, 4 runs (6 atoms, 486 k-points): from 15 s (bands at 98 k-points) to 31 s (bands at 320 k-points) on 4 vCPUs (Intel Xeon), summing to 94 s.", "r²SCAN single point with band energies (6 atoms, 486 k-points, bands at 528 k-points): 14 s on 16 vCPUs (Intel Xeon).", "BoltzTraP2, band interpolation and Boltzmann transport, 3 runs (6 atoms): from 4 s (5 bands, 98 irreducible k-points) to 6 s (6 bands, 528 irreducible k-points) on 4 vCPUs (Intel Xeon), summing to 15 s.", "Together these used 11 vCPU-minutes."]}}